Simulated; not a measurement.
{"formula": "LaF3", "space_group": "Pmmn", "property": "surface energy and band edges", "of": {"face": "(0 1 1)", "termination": "F, with F at 0.12 Å and F at 0.67 Å beneath it as cut"}, "method": {"name": "r²SCAN on a slab", "program": "dft"}, "notes": ["The cut breaks 20.6 La–F (2.45 to 2.88 Å) bonds per nm², for the two new faces together.", "The slab is bare and stoichiometric. A learned potential (PET-OMat) chose its cut and starting positions, from which r²SCAN relaxed it, with its middle held.", "The remaining notes are on the crystal's structure and ground state.", "The gap of a halide in r²SCAN is typically 25 to 35% too narrow, by our tests."], "caution": "Some of these results are doubtful; see the notes after them.", "values": {"surface_energy_J_per_m2": null, "ionisation_energy_eV": null, "electron_affinity_eV": null}, "structure": {"origin_choice": 2, "cell": {"a": 4.149, "b": 5.262, "c": 4.642}, "sites": [["La", "2a", 0.25, 0.25, 0.224], ["F", "2b", 0.25, 0.75, 0.116], ["F", "4e", 0.25, 0.0031, 0.6715]], "relaxed_in": "r²SCAN", "starting_structure": "a calculated one from the Materials Project", "slab": {"atoms": 48, "thickness_A": 20.9, "surface_cell": {"a": 4.15, "b": 7.02, "gamma": 90.0}}}, "ground_state": {"method": "r²SCAN", "program": "dft", "energy_above_hull_meV_per_atom": 95, "magnetic_order": "none"}, "notes_on_the_results": {"notes": ["More than 3.5 Å below the face, neighbouring atoms move 2.3 Å against each other as the slab relaxes, so it may no longer be a piece of this crystal. So its figures are unreliable, and none is given as a value.", "The remaining notes are on the crystal's structure and ground state.", "The crystal lies 95 meV per atom above another structure of this formula, a measured one (COD 9017319) in space group P-3c1."], "on_the_method": {"known_error": "None applies, since it gives no value."}}, "run_times": {"this_property": ["The learned potential PET-OMat, first guess at the structure, which DFT may not use (8 atoms): 9 s on 4 vCPUs (Intel Xeon).", "The learned potential PET-OMat, screening and relaxations of candidate slabs, 3 runs (at most 128 atoms): from 61 s (1 face) to 5.1 min (12 faces) on 16 vCPUs (AMD EPYC), summing to 7.5 min.", "r²SCAN relaxation in a fixed cell, 6 runs (cell with vacuum): from 17 s (32 atoms, 12 k-points, 8 steps) to 60 s (48 atoms, 12 k-points, 13 steps) on 16 vCPUs, summing to 3.0 min.", "r²SCAN single point, 6 runs: from 4 s (8 atoms, 5×5×5 k-mesh) to 34 s (32 atoms, 15 k-points, cell with vacuum) on 4 vCPUs, summing to 75 s.", "r²SCAN single point, 4 runs (cell with vacuum): from 8 s (32 atoms, 25 k-points) to 20 s (48 atoms, 15 k-points) on 16 vCPUs (AMD EPYC), summing to 50 s.", "r²SCAN single point with band energies, 3 runs (cell with vacuum): from 27 s (48 atoms, 15 k-points, bands at 29 k-points) to 35 s (32 atoms, 25 k-points, bands at 33 k-points) on 16 vCPUs, summing to 94 s.", "r²SCAN single point with band energies, 2 runs (8 atoms, bands at 1 k-point): 5 s (54 k-points) and 6 s (90 k-points) on 4 vCPUs (Intel Xeon).", "HSE06 single point, 2 runs: 6 s (8 atoms, 54 k-points) and 17 s (24 atoms, 9 k-points, cell with vacuum) on 16 vCPUs (AMD EPYC).", "HSE06 single point with band energies (8 atoms, 54 k-points, bands at 1 k-point): 7 s on 16 vCPUs (AMD EPYC).", "Together these used 3.7 vCPU-hours.", "These runs were for 3 cuts of its faces together."]}}